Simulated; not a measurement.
{"formula": "GdPd2Ge2", "space_group": "I4/mmm", "property": "magnetic ground state among collinear orders", "method": {"name": "r²SCAN", "program": "dft", "known_error": "On compounds whose moments are Gd's in our tests, it told rightly whether a magnet has a net moment or is an antiferromagnet in 74 of 88, and gave a net moment to 14 of the 68 antiferromagnets. Its competing phases and elements may have used one too. Put on one zero, their energies agreed within 0.13 meV per atom in nine of ten, but about one magnetic run in fifty ended in another state."}, "notes": ["The moments are spins alone, and a site's is that within a sphere whose radius is about 0.4 of its atom's shortest bond.", "r²SCAN can choose the wrong magnetic order in a metal."], "caution": "Some of these results are doubtful; see the notes after them.", "structure": {"cell": {"a": 4.258, "c": 10.14}, "sites": [["Gd", "2a", 0, 0, 0], ["Pd", "4d", 0, 0.5, 0.25], ["Ge", "4e", 0, 0, 0.3799]], "relaxed_in": "r²SCAN", "starting_structure": "a calculated one from the Materials Project"}, "values": {"magnetic_order": "antiferromagnetic", "kind_of_order_is_decided_in_this_method": true, "net_moment_μB_per_formula_unit": 0.0, "site_moments_μB": {"Gd": [7.13, -7.13]}, "list_of_orders": [{"order": "the ground state's order (spins opposed in half of the Gd–Gd pairs at 4.25 Å and half at 5.90 Å)", "energy_meV_per_magnetic_atom": -10.0}, {"order": "spins opposed in all of the Gd–Gd pairs at 4.25 Å and half at 5.90 Å", "energy_meV_per_magnetic_atom": -4.4}, {"order": "spins opposed in none of the Gd–Gd pairs at 4.25 Å and all at 5.90 Å", "energy_meV_per_magnetic_atom": -1.8}, {"order": "parallel spins", "energy_meV_per_magnetic_atom": 0}]}, "measured": ["The measured magnetic order is antiferromagnetic, at 5 K, from the magnetisation curve, on a polycrystal (Mallik and Sampathkumaran, arXiv:cond-mat/9812365, 1998).", "A real order can be non-collinear, or repeat over a longer distance than any of the few arrangements that are calculated."], "ground_state": {"method": "r²SCAN", "program": "dft", "energy_above_hull_meV_per_atom": 0}, "notes_on_the_results": {"notes": ["By their coarse meshes of k-points, the list's energies can be several meV off.", "Spins are opposed in half of the Gd–Gd pairs at 4.26 Å and in half at 5.90 Å. The spins form alternating (101) layers, 3.9 Å apart.", "This is the lowest state found from four collinear starts. The list's distances and energies, per Gd, are from rougher runs with fewer k-points, on the structure relaxed from parallel spins. With the two compared states relaxed and with the full k-points, this state lies 8.8 meV per Gd below parallel spins."]}}